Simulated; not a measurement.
{"formula": "V4GeAsN2", "space_group": "P-6m2", "property": "magnetic moments under pressure", "method": {"name": "r²SCAN, from cells of slightly less and more volume with the shape and atoms relaxed, at 0 K", "program": "dft", "known_error": "In our tests of r²SCAN on three strongly magnetic metals, the net moment's fall with pressure was within 12% of the measured one in two of them, but three times too small in YFe₂, and in 29 crystals whose d ln m/d ln V was 1 or more, another meta-GGA found no magnetic order in half, and typically differed by a factor of two in the rest."}, "notes": ["The remaining notes are on the crystal's structure and ground state.", "r²SCAN can give a metal moments that are too large, or that the real one lacks, and can choose the wrong order."], "caution": "Some of these results are doubtful; see the notes after them.", "structure": {"cell": {"a": 3.052, "c": 11.802}, "sites": [["V", "2g", 0, 0, 0.3425], ["V", "2h", "1/3", "2/3", 0.1695], ["Ge", "1a", 0, 0, 0], ["As", "1d", "1/3", "2/3", 0.5], ["N", "2i", "2/3", "1/3", 0.255]], "relaxed_in": "r²SCAN", "starting_structure": "a calculated one from the Open Quantum Materials Database"}, "values": {"log_moment_slope_with_log_volume": 3.97, "hydrostatic_bulk_modulus_GPa": 159}, "ground_state": {"method": "r²SCAN", "program": "dft", "energy_above_hull_meV_per_atom": 103, "magnetic_order": "ferrimagnetic"}, "notes_on_the_results": {"notes": ["With 2% less and more volume (steps of 0.02 in ln V), and the shape and atoms relaxed, in the same magnetic order, the pressure changes by +3.50 and −2.88 GPa, which is a bulk modulus of 159 GPa. Each 1% of volume changes a by 0.35% and c by 0.31%.", "The integral of the spin density's size, which is 0.66 μB per atom, changes by −7.10% when squeezed and by +8.76% when stretched, so d ln m/d ln V is 3.97. The net moment changes by −0.020 and +0.124 μB per formula unit.", "Its elastic constants give a hydrostatic bulk modulus of 151 GPa instead, so the modulus and any slopes are rough."]}, "run_times": {"this_property": ["r²SCAN relaxation in a fixed cell, 5 runs (8 atoms, 1,280 k-points, spin-polarised, 3 steps): 17 to 59 s each on 16 vCPUs, summing to 3.0 min."]}}